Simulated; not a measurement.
{"formula": "La4FeGa", "space_group": "P-1", "property": "electric field gradients and quadrupole couplings", "method": {"name": "r²SCAN", "program": "dft", "known_error": "In our tests on 74 crystals, none a known magnet or with a U, 83 quadrupole couplings lay typically 10% from the measured ones, but small ones can be far off, and in four salts with nearly degenerate d orbitals Fe's Mössbauer splittings were mostly 1.6 to 3 times too large."}, "notes": ["The gradients are for atoms at rest. Vzz is the tensor's principal value of largest size. A coupling is the size of eQVzz/h, for the isotope's tabulated quadrupole moment Q (Stone, IAEA, INDC(NDS)-0833, 2021). A site's number counts its element's sites in the structure's order.", "The gradients are those of the magnetic state, whose order, uneven filling of the orbitals or slight distortion can give a site a gradient or an asymmetry that the structure's symmetry forbids. Where it makes a site's atoms differ, the largest is given. An NQR line leaves out the hyperfine field of that order, which would split it.", "The remaining notes are on the crystal's structure and ground state.", "r²SCAN puts the magnetic metals Cr, Fe and Co too low in energy beside many of their compounds, so one that has been made can seem unstable, most of all where that element is among its competing phases.", "r²SCAN can give a metal moments that are too large, or that the real one lacks, and can choose the wrong order."], "caution": "Some of these results are doubtful; see the notes after them.", "values": {"sites": {"La1": {"Vzz_1e21_V_per_m2": -10.4, "asymmetry": 0.84, "isotope": "139La", "quadrupole_coupling_size_MHz": 51.9, "highest_NQR_line_MHz": 10.3}, "La2": {"Vzz_1e21_V_per_m2": -10.0, "asymmetry": 0.68, "isotope": "139La", "quadrupole_coupling_size_MHz": 49.8, "highest_NQR_line_MHz": 10.2}, "La3": {"Vzz_1e21_V_per_m2": 11.3, "asymmetry": 0.71, "isotope": "139La", "quadrupole_coupling_size_MHz": 56.1, "highest_NQR_line_MHz": 11.4}, "La4": {"Vzz_1e21_V_per_m2": -13.4, "asymmetry": 0.54, "isotope": "139La", "quadrupole_coupling_size_MHz": 66.7, "highest_NQR_line_MHz": 13.9}, "Fe": {"Vzz_1e21_V_per_m2": -1.51, "asymmetry": 0.7}, "Ga": {"Vzz_1e21_V_per_m2": -3.16, "asymmetry": 0.78, "Vzz_axis": "at 34° to its shortest bond (to La)", "isotope": "69Ga", "quadrupole_coupling_size_MHz": 13.1, "highest_NQR_line_MHz": 7.18}}}, "structure": {"cell": {"a": 6.274, "b": 7.999, "c": 8.162, "alpha": 112.33, "beta": 99.89, "gamma": 102.16}, "sites": [["La", "2i", 0.0216, 0.4239, 0.2517], ["La", "2i", 0.1274, 0.8899, 0.2431], ["La", "2i", 0.3934, 0.2951, 0.6241], ["La", "2i", 0.413, 0.1857, 0.0583], ["Fe", "2i", 0.3016, 0.4994, 0.997], ["Ga", "2i", 0.2533, 0.8701, 0.6184]], "relaxed_in": "r²SCAN", "starting_structure": "a calculated one from the Alexandria database"}, "ground_state": {"method": "r²SCAN", "program": "dft", "energy_above_hull_meV_per_atom": 111, "magnetic_order": "antiferromagnetic", "kind_of_order_is_decided_in_this_method": false}, "notes_on_the_results": {"notes": ["By Löwdin's projections, Ga's p orbital along the axis of Vzz holds 0.81 electrons, and the two across it 0.78 each on average. These counts move charge from anions to cations, so they compare only between sites with like neighbours, and to about 0.03 electron. In our tests an imbalance of under 0.2 electron followed the gradient poorly.", "At La1, La2, La3, La4 and Fe, a coarser mesh of k-points may change the gradient by up to a quarter, or by 0.04 × 10²¹ V/m² where it is small.", "Where the asymmetry is near 1, Vzz's sign and axis say little.", "The remaining notes are on the crystal's structure and ground state.", "The crystal's relaxation began in space group C2/c with 12 atoms in the primitive cell, and didn't keep that symmetry.", "The magnetic order is undecided, since the lowest states are too close to rank with confidence."]}, "run_times": {"this_property": ["r²SCAN single point with electric field gradients, 2 runs (24 atoms, spin-polarised): 3.1 min (140 k-points) and 8.6 min (280 k-points) on 16 vCPUs (AMD EPYC).", "r²SCAN single point (24 atoms, 140 k-points, spin-polarised): 3.4 min on 16 vCPUs (AMD EPYC).", "Together these used 4.0 vCPU-hours."]}}